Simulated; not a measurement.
{"formula": "Er2Te5O13", "space_group": "P-1", "property": "effective masses", "method": {"name": "r²SCAN+rVV10 without spin–orbit coupling or phonons, as the bare bands' conductivity masses, averaged over each edge's carriers at 300 K", "program": "Our DFT code and BoltzTraP2 26.3.1", "known_error": "We have no test with 4f electrons in the core, and in our tests against HSE06 with spin–orbit coupling, r²SCAN's mean masses were 8% off for the electrons of 12 semiconductors and 13% off for the holes of nine, which were mostly too light."}, "notes": ["A carrier's mass is the harmonic mean over directions.", "The distance to the next band is the least at one k-point, among the states within 0.1 eV of the edge.", "Spin–orbit coupling on its heavy atoms can change the masses markedly.", "Real 4f levels, which are left out, can lie within the gap, and then take the place of a band edge.", "Coordinates of k are in the reciprocal axes of the conventional cell.", "The remaining notes are on the crystal's structure and ground state.", "Er is calculated as trivalent, with its 4f electrons held in the core, so their moment and levels are left out. Its PAW file is pslibrary's, regenerated with an added f projector that was set by agreement with VASP.", "The gap in r²SCAN+rVV10 is usually too narrow, but the 4f levels that are left out, above all Pr's and Tb's, can really lie inside a wide gap, and make the real one narrower still.", "The ground state's values with spin–orbit coupling are our DFT code's without it, plus the changes that VASP finds in r²SCAN, since our DFT code can't add it with our PAW files that hold 4f electrons in the core."], "values": {"electron_mass_mₑ": 1.3, "electron_masses_by_direction_mₑ": {"at 14° from [01−1]": 0.85, "at 17° from [110]": 1.4, "at 24° from [1−1−1]": 1.9}, "electron_mass_within_layers_mₑ": 1.5, "electron_density_of_states_mass_mₑ": 1.3, "effective_density_of_conduction_states_at_300_K_per_cm3": 3.6e+19, "conduction_bottom_at": "zone-boundary point k = (0, 0.5, 0.5)", "distance_to_the_next_conduction_band_eV": 0.18, "hole_mass_mₑ": 2.4, "hole_masses_by_direction_mₑ": {"at 9° from [101]": 1.2, "at 9° from the normal to the ac plane": 4.0, "at 22° from [10−1]": 5.6}, "hole_mass_within_layers_mₑ": 3.0, "hole_density_of_states_mass_mₑ": 3.5, "effective_density_of_valence_states_at_300_K_per_cm3": 1.7e+20, "valence_top_at": "zone-boundary point k = (0.5, 0, 0)", "distance_to_the_next_valence_band_eV": 0.1}, "structure": {"cell": {"a": 6.874, "b": 8.55, "c": 10.442, "alpha": 88.67, "beta": 86.64, "gamma": 74.93}, "sites": [["Er", "2i", 0.0021, 0.2643, 0.2631], ["Er", "2i", 0.448, 0.4707, 0.32], ["Te", "2i", 0.1259, 0.3473, 0.6058], ["Te", "2i", 0.1571, 0.8056, 0.1357], ["Te", "2i", 0.2731, 0.3956, 0.9812], ["Te", "2i", 0.2916, 0.8805, 0.4705], ["Te", "2i", 0.4343, 0.9046, 0.8033], ["O", "2i", 0.0437, 0.3506, 0.0644], ["O", "2i", 0.059, 0.8197, 0.534], ["O", "2i", 0.0632, 0.0179, 0.1931], ["O", "2i", 0.0634, 0.268, 0.7804], ["O", "2i", 0.1242, 0.4907, 0.3948], ["O", "2i", 0.2355, 0.4973, 0.6843], ["O", "2i", 0.3115, 0.7345, 0.7904], ["O", "2i", 0.3335, 0.7397, 0.2692], ["O", "2i", 0.3309, 0.225, 0.2781], ["O", "2i", 0.3365, 0.5137, 0.1153], ["O", "2i", 0.3431, 0.9846, 0.624], ["O", "2i", 0.4664, 0.672, 0.4975], ["O", "2i", 0.4597, 0.1923, 0.0172]], "relaxed_in": "r²SCAN+rVV10", "starting_structure": "a measured one from the Crystallography Open Database"}, "ground_state": {"method": "r²SCAN+rVV10", "program": "our DFT code", "energy_above_hull_meV_per_atom": 5, "magnetic_order_without_4f_moments": "none"}, "run_times": {"this_property": ["Our DFT code, r²SCAN+rVV10 single point with band energies, 6 runs (40 atoms, 18 k-points): from 12 s (bands at 1 k-point) to 2.9 min (bands at 263 k-points) on 16 vCPUs (AMD EPYC), summing to 8.1 min.", "BoltzTraP2, band interpolation and Boltzmann transport (40 atoms, 7 bands, 571 irreducible k-points): 5 s on 4 vCPUs (AMD EPYC).", "Together these used 2.2 vCPU-hours."]}}